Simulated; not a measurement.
{"formula": "K2Mn3(SO4)3(OH)2·2H2O", "space_group": "Cmc2_1", "property": "orbital make-up of the electronic states", "method": {"name": "r²SCAN+U (U = 1.7 eV on Mn), with Löwdin's projections of the states", "program": "our DFT code", "known_error": "In our tests on eleven compounds of Cr to Ni, VASP's U, which acts on other orbitals than our DFT code's, gave the d states 1 to 9 points more of the valence edge, in one made the lowest empty state another band's, and moved the d states' centre up by up to 0.4 eV and the anion's p down by up to 0.6 in the five where those were compared, while another choice of orbitals often changes a share by 10 to 60% of itself."}, "notes": ["Our DFT code projects the states on free atoms' orbitals, made orthogonal by Löwdin's method, and our own script averages over energy, so counts and shares are approximate.", "A shell's centre is the mean energy of the middle 80% of its filled states, over all its element's atoms, and its marks are the means around their 10% and 90% points. Its count includes its share of the bonds, so a formally empty shell has one too.", "What a shell has below the lowest energy that is counted, as in the 2s bands of N, O and F, is left out, so its count can be short.", "Energies are from the valence-band top, and states are counted down to −12 eV, or −17 for K 3p. A shell may have gaps between its marks, so its centre is a mean and needn't be a level. Weight in a distant band can pull a mark far out, and the centre too.", "The U lowers the filled states of the shell that it acts on and raises the empty ones, so these figures depend on its size.", "The shares of the highest filled and the lowest empty state are means over any states that are degenerate with them. Those within 0.3 eV can differ, since a flatter band nearby can outweigh that state.", "The remaining notes are on the crystal's structure and ground state.", "In our tests on oxides of divalent Mn or Ni, the gap in r²SCAN with a U was mostly too narrow, by up to 1.8 eV.", "r²SCAN+U can choose the wrong magnetic order, or give one to a crystal that really has none."], "caution": "Some of these results are doubtful; see the notes after them.", "values": {"filled_shells": {"K 3p": {"electrons_per_atom": 6.0, "centre_eV": -12.68, "lower_mark_eV": -12.8, "upper_mark_eV": -12.6}, "Mn 3d": {"electrons_per_atom": 5.2, "centre_eV": -2.12, "lower_mark_eV": -4.8, "upper_mark_eV": -0.3}, "H 1s": {"electrons_per_atom": 0.3, "centre_eV": -7.91, "lower_mark_eV": -9.4, "upper_mark_eV": -5.6}, "S 3p": {"electrons_per_atom": 1.2, "centre_eV": -7.49, "lower_mark_eV": -8.2, "upper_mark_eV": -5.2}, "O 2p": {"electrons_per_atom": 5.0, "centre_eV": -4.36, "lower_mark_eV": -8.2, "upper_mark_eV": -1.8}}, "shares_within_0.3_eV_of_the_valence_band_top_percent": {"Mn 3d": 55, "O 2p": 41, "the rest": 4}, "shares_within_0.3_eV_of_the_conduction_band_bottom_percent": {"H 1s": 12, "O 2p": 3, "Mn 3d": 2, "the rest": 82}, "shares_of_the_highest_filled_state_percent": {"Mn 3d": 54, "O 2p": 43, "the rest": 3}, "shares_of_the_lowest_empty_state_percent": {"H 1s": 11, "O 2p": 2, "Mn 3d": 1, "the rest": 86}, "other_spins_edge_below_the_valence_band_top_eV": 0.05, "other_spins_edge_above_the_conduction_band_bottom_eV": 0.12, "top_and_bottom_have_opposite_spins": false}, "structure": {"cell": {"a": 18.069, "b": 7.731, "c": 9.936}, "sites": [["K", "8b", 0.1924, 0.0452, 0], ["Mn", "4a", 0, 0.1949, 0.2662], ["Mn", "8b", 0.0888, 0.4643, 0.5504], ["H", "4a", 0, 0.1956, 0.5185], ["H", "4a", 0, 0.4748, 0.7653], ["H", "8b", 0.091, 0.1708, 0.7104], ["H", "8b", 0.17, 0.2538, 0.7166], ["S", "4a", 0, 0.1839, 0.9391], ["S", "8b", 0.1786, 0.3002, 0.276], ["O", "4a", 0, 0.0651, 0.056], ["O", "4a", 0, 0.0835, 0.8109], ["O", "4a", 0, 0.3023, 0.4672], ["O", "4a", 0, 0.4528, 0.1861], ["O", "8b", 0.0672, 0.2928, 0.9404], ["O", "8b", 0.1217, 0.1609, 0.2683], ["O", "8b", 0.1281, 0.2289, 0.6558], ["O", "8b", 0.1605, 0.4224, 0.385], ["O", "8b", 0.1818, 0.3922, 0.1446], ["O", "8b", 0.2508, 0.2199, 0.3051]], "relaxed_in": "r²SCAN+U (U = 1.7 eV on Mn)", "starting_structure": "a calculated one from the Materials Project"}, "ground_state": {"method": "r²SCAN+U", "program": "our DFT code", "energy_above_hull_meV_per_atom": 0, "magnetic_order": "ferrimagnetic", "kind_of_order_is_decided_in_this_method": false}, "notes_on_the_results": {"notes": ["The highest energy at which K 3p holds most of the states is −12.62 eV, and the next band begins 1.75 eV above that.", "The rest of the states lies in shells that aren't named, such as most elements' outer s, or in no orbital, as between the atoms. At the conduction-band bottom it is so large that the named shells are a poor description. Most metals' empty p shells aren't projected on, so their neighbours' counts and shares take in part of that weight.", "The remaining notes are on the crystal's structure and ground state.", "The magnetic order is undecided, since the lowest states are too close to rank with confidence.", "The gap depends on the order: in r²SCAN+U and on the same k-points, another state, with opposed spins and no net moment, has a gap that is 0.05 eV wider."]}, "run_times": {"this_property": ["Our DFT code, r²SCAN+U single point with density of states (60 atoms, 48 k-points, 384-point k-mesh for the density of states, spin-polarised): 11 min on 16 vCPUs (AMD EPYC)."]}}